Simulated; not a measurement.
{"formula": "MgTi2MnIr2Al2", "space_group": "P-4m2", "property": "Bader charges", "method": {"name": "r²SCAN, with Bader's analysis of the density", "program": "our DFT code", "known_error": "In our tests on over 100 crystals, our DFT code's and VASP's mean charges of an element differed by 0.01 e in the median, and by about 0.3 e at most, in perchlorates, where our DFT code's match a calculation with all the electrons."}, "notes": ["Sites are numbered by element in the order of the structure's list, and are given only where an element's atoms differ by 0.05 e or more.", "A Bader charge is not an oxidation state: in a salt it's usually smaller, and in an alloy it also counts how the atoms share the space.", "Our own script averages the atoms' charges, and gives any maximum of the density on a bond between two like atoms of a non-metal or metalloid to those atoms.", "Electrons between the atoms, as in an electride, count as an atom's unless the density has a maximum there.", "The values leave out spin–orbit coupling.", "The remaining notes are on the crystal's structure and ground state.", "r²SCAN can give a metal moments that are too large, or that the real one lacks, and can choose the wrong order."], "values": {"mean_charges_e": {"Mg": 1.56, "Ti": 1.33, "Mn": 0.17, "Ir": -3.68, "Al": 1.5}, "charges_of_unlike_sites_e": {"Ir1": -3.78, "Ir2": -3.59}, "mean_basin_volumes_Å3": {"Mg": 5.2, "Ti": 10.1, "Mn": 13.2, "Ir": 31.6, "Al": 8.1}}, "structure": {"cell": {"a": 4.379, "c": 6.158}, "sites": [["Mg", "1a", 0, 0, 0], ["Ti", "2g", 0, 0.5, 0.2554], ["Mn", "1c", 0.5, 0.5, 0.5], ["Ir", "1b", 0.5, 0.5, 0], ["Ir", "1d", 0, 0, 0.5], ["Al", "2g", 0, 0.5, 0.7439]], "relaxed_in": "r²SCAN", "starting_structure": "a calculated one from the Open Quantum Materials Database"}, "ground_state": {"method": "r²SCAN", "program": "our DFT code", "energy_above_hull_meV_per_atom": 13, "magnetic_order": "antiferromagnetic"}, "run_times": {"this_property": ["Our DFT code, r²SCAN single point with Bader charges (16 atoms, 360 k-points, spin-polarised): 34 s on 16 vCPUs (AMD EPYC)."]}}